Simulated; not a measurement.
{"formula": "FeNi", "space_group": "P-6m2", "property": "orbital make-up of the electronic states", "method": {"name": "r²SCAN, with Löwdin's projections of the states", "program": "our DFT code", "known_error": "In our tests on 61 crystals, our DFT code and VASP agreed within 0.05 eV on a centre and 1 point on a share nine times in ten, but another choice of orbitals often changes a share by 10 to 60% of itself, and typically moves a centre by 0.1 eV, or by 0.3 for an early metal's d and 0.7 for a metal's p."}, "notes": ["Our DFT code projects the states on free atoms' orbitals, made orthogonal by Löwdin's method, and our own script averages over energy, so counts and shares are approximate.", "A shell's centre is the mean energy of the middle 80% of its filled states, over all its element's atoms, and its marks are the means around their 10% and 90% points. Its count includes its share of the bonds, so a formally empty shell has one too.", "Energies are from the Fermi level, and states are counted down to −12 eV. A shell may have gaps between its marks, so its centre is a mean and needn't be a level. Weight in a distant band can pull a mark far out, and the centre too.", "Densities of states are of both spins, and are converged to about 5%, except beside narrow peaks and in dips. Those at the Fermi level are averaged over about 0.1 eV, so beside a steep edge they take in its tail.", "The rest of the states lies in shells that aren't named, such as most elements' outer s, or in no orbital, as between the atoms. Most metals' empty p shells aren't projected on, so their neighbours' counts and shares take in part of that weight.", "The remaining notes are on the crystal's structure and ground state.", "r²SCAN puts the magnetic metals Cr, Fe and Co too low in energy beside many of their compounds, so one that has been made can seem unstable, most of all where that element is among its competing phases.", "r²SCAN can give a metal moments that are too large, or that the real one lacks, and can choose the wrong order."], "caution": "The crystal's structure or ground state is in some doubt; see the notes after the results.", "structure": {"cell": {"a": 2.496, "c": 4.124}, "sites": [["Fe", "1a", 0, 0, 0], ["Ni", "1d", "1/3", "2/3", 0.5]], "relaxed_in": "r²SCAN", "starting_structure": "a calculated one from the Alexandria database"}, "values": {"filled_shells": {"Fe 3d": {"electrons_per_atom": 6.8, "centre_eV": -2.67, "lower_mark_eV": -4.8, "upper_mark_eV": -0.6}, "Ni 3d": {"electrons_per_atom": 8.8, "centre_eV": -2.31, "lower_mark_eV": -4.2, "upper_mark_eV": -0.9}}, "states_at_the_fermi_level_per_eV_per_atom": 0.65, "mean_states_per_eV_per_atom_in_ranges_from_the_fermi_level": {"−1.5 to 0 eV": 1.62, "−0.3 to 0 eV": 1.09, "0 to 0.3 eV": 0.61, "0 to 1.5 eV": 0.68}, "shares_at_the_fermi_level_percent": {"Ni 3d": 42, "Fe 3d": 38, "the rest": 20}, "states_at_the_fermi_level_per_eV_per_atom_of_its_element": {"Fe 3d": 0.49, "Ni 3d": 0.54}}, "ground_state": {"method": "r²SCAN", "program": "our DFT code", "energy_above_hull_meV_per_atom": 122, "magnetic_order": "ferromagnetic"}, "notes_on_the_results": {"notes": ["Within 1.5 eV of the Fermi level the density of states, per eV and atom and averaged over about 0.1 eV, is highest (3.08) at −1.25 eV. Within 1.5 eV of the Fermi level it is lowest (0.57) at +1.15 eV.", "The remaining notes are on the crystal's structure and ground state.", "The crystal lies 122 meV per atom above another structure of this formula, a measured one (COD 9010017) in space group P4/mmm."]}, "run_times": {"this_property": ["Our DFT code, r²SCAN single point with density of states (2 atoms, 2,304 k-points, 14,400-point k-mesh for the density of states, spin-polarised): 67 s on 4 vCPUs (Intel Xeon)."]}}